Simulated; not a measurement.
{"formula": "AcMoO3", "space_group": "Imma", "property": "effective masses", "method": {"name": "r²SCAN+U without spin–orbit coupling or phonons, as the bare bands' conductivity masses, averaged over each edge's carriers at 300 K", "program": "The DFT code and BoltzTraP2 26.3.1"}, "notes": ["A carrier's mass is the harmonic mean over directions.", "The distance to the next band is the least at one k-point, among the states within 0.1 eV of the edge.", "Spin–orbit coupling on its heavy atoms can change the masses markedly.", "The moments are held in their order, which a real crystal may have lost at 300 K. Another order, even of nearly the same energy, can halve or double a heavy mass.", "These masses can depend strongly on the U, and with the same U two codes differed by a quarter in one of our tests. Real carriers in such a crystal may hop as small polarons, which are left out.", "Coordinates of k are in the reciprocal axes of the conventional cell.", "The remaining notes are on the crystal's structure and ground state.", "The gap in r²SCAN+U may be too narrow, but a U on Mo or W can also open a gap in a crystal that is really a metal.", "r²SCAN+U can choose the wrong magnetic order, or give one to a crystal that really has none."], "caution": "Some of these results are doubtful; see the notes after them.", "values": {"electron_mass_mₑ": 0.65, "electron_masses_by_direction_mₑ": {"along b": 0.4, "along a": 0.9, "along c": 0.99}, "electron_density_of_states_mass_mₑ": 0.69, "effective_density_of_conduction_states_at_300_K_per_cm3": 1.4e+19, "conduction_bottom_at": "Γ", "distance_to_the_next_conduction_band_of_its_spin_eV": 0.36, "hole_mass_mₑ": 4.0, "hole_masses_by_direction_mₑ": {"along a": 2.7, "along c": 4.6, "along b": 5.9}, "hole_density_of_states_mass_mₑ": 13, "effective_density_of_valence_states_at_300_K_per_cm3": 1.2e+21, "valence_top_at": "zone-boundary point k = (0.5, 0, 0.5)", "distance_to_the_next_valence_band_of_its_spin_eV": 0.0}, "structure": {"cell": {"a": 5.772, "b": 8.23, "c": 5.904}, "sites": [["Ac", "4e", 0, 0.25, 0.4894], ["Mo", "4a", 0, 0, 0], ["O", "4e", 0, 0.25, 0.9109], ["O", "8g", 0.25, 0.0524, 0.25]], "relaxed_in": "r²SCAN+U (U = 2.7 eV on Mo)", "starting_structure": "a calculated one from the Alexandria database"}, "ground_state": {"method": "r²SCAN+U", "program": "dft", "energy_above_hull_meV_per_atom": 9, "magnetic_order": "antiferromagnetic"}, "notes_on_the_results": {"notes": ["The remaining notes are on the crystal's structure and ground state.", "The crystal lies 9 meV per atom above another structure of this formula, one built by analogy in space group Pnma."], "on_the_method": {"known_error": "We have no test on magnets or on bands as narrow as its holes', whose masses depend strongly on the functional and the U, and whose real carriers often hop as small polarons."}}, "run_times": {"this_property": ["r²SCAN+U single point with band energies, 6 runs (10 atoms, 300 k-points, spin-polarised): from 28 s (bands at 1 k-point) to 66 s (bands at 264 k-points) on 16 vCPUs (Intel Xeon), summing to 5.0 min.", "BoltzTraP2, band interpolation and Boltzmann transport (10 atoms, 10 bands, 618 irreducible k-points): 12 s on 4 vCPUs (AMD EPYC).", "Together these used 81 vCPU-minutes."]}}